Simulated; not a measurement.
{"formula": "NaNbO3", "space_group": "Pbcm", "property": "the band gap in LAK, TASK, mTASK or HLE17, semilocal stand-ins for a hybrid", "method": {"name": "a meta-GGA made for gaps, starting from the crystal as relaxed in r²SCAN", "program": "VASP 6.6.1", "settings": {"functional": "LAK"}, "run_in": "LAK", "in_general": "Each meta-GGA is self-consistent on the ground state's structure and magnetic order, without spin–orbit coupling. Against measured gaps, our mean signed errors for s–p semiconductors and for insulators over 4.5 eV were: TASK +0.1 and −0.5 eV, mTASK +0.4 and +0.5, LAK −0.2 and −2.4, HLE17 −0.3 and −1.7, and r²SCAN −0.6 and −2.5. All were low for oxides with empty d shells, and TASK averaged −0.7 in oxides and fluorides. VASP gives the levels, and our own scripts find the band edges. Any check in GPAW calls Libxc through a wrapper of our own for LAK and HLE17, and makes some of its PAW files afresh."}, "structure": {"cell": {"a": 5.503, "b": 5.579, "c": 15.452}, "sites": [["Na", "4c", 0.2582, 0.25, 0], ["Na", "4d", 0.2598, 0.2034, 0.25], ["Nb", "8e", 0.2438, 0.724, 0.1252], ["O", "4c", 0.6827, 0.25, 0], ["O", "4d", 0.1812, 0.7752, 0.25], ["O", "8e", 0.0411, 0.0449, 0.1079], ["O", "8e", 0.4579, 0.0337, 0.6428]], "relaxed_in": "r²SCAN", "starting_structure": "a measured one from the Crystallography Open Database"}, "values": {"band_gap_in_LAK_in_eV": 3.05, "excess_of_the_least_direct_gap_over_the_band_gap_in_LAK_in_eV": 0.01}, "notes_on_the_results": {"notes": ["Band gap in LAK, by VASP, on the structure that r²SCAN gave: 3.05 eV, indirect, from the zone-boundary point k = (0.5, 0.5, 0) to Γ. The least direct gap is 3.06 eV, at Γ. Here k is in the reciprocal axes of the conventional cell.", "Band gap in r²SCAN itself, by our DFT code in the ground state: 2.91 eV, direct, at Γ."]}, "run_times": {"this_calculation": ["VASP, LAK ground state and band-edge search (40 atoms, 18 k-points): 29 min on 16 vCPUs (AMD EPYC)."]}}